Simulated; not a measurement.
{"formula": "Rb2MnPdBr6", "space_group": "Fm-3m", "property": "band gap", "method": {"name": "HSE06, without phonons or spin–orbit coupling", "program": "dft", "known_error": "In our tests on 44 magnetic insulators of 3d metals, HSE06 missed the measured gap, mostly an edge of absorption, by 0.7 eV on average, and was usually too wide."}, "notes": ["The least direct gap is taken within one spin.", "HSE06 can hold up moments and open a false gap in a compound that is really a metal, as many with one d electron or a mixed valence are.", "The remaining notes are on the crystal's structure and ground state.", "r²SCAN+U+rVV10 can choose the wrong magnetic order, or give one to a crystal that really has none."], "structure": {"cell": {"a": 10.535}, "sites": [["Rb", "8c", 0.25, 0.25, 0.25], ["Mn", "4a", 0, 0, 0], ["Pd", "4b", 0.5, 0.5, 0.5], ["Br", "24e", 0.2492, 0, 0]], "relaxed_in": "r²SCAN+U+rVV10 (U = 1.7 eV on Mn)", "starting_structure": "a calculated one from the Alexandria database"}, "values": {"band_gap_eV": 1.02, "gap_type": "between opposite spins", "valence_top_at": "L", "conduction_bottom_at": "X", "least_direct_gap_eV": 1.43, "least_direct_gap_at": "X", "sizes_of_the_largest_moments_within_atomic_spheres_μB": {"Mn": 4.38, "Pd": 1.12}}, "ground_state": {"method": "r²SCAN+U+rVV10", "program": "dft", "energy_above_hull_meV_per_atom": 46, "band_gap_eV": 0.22, "magnetic_order": "ferrimagnetic"}, "notes_on_the_results": {"notes": ["The valence top is in the minority spin, and the conduction bottom in the other."]}, "run_times": {"this_property": ["HSE06 single point with band energies, 2 runs (10 atoms, 3×3×3 k-mesh, bands at 3 k-points, spin-polarised): 15 to 16 s each on 16 vCPUs (Intel Xeon)."]}}